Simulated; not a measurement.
{"film": "amorphous In–Ga–Zn oxide (In:Ga:Zn = 1:1:4)", "defect": "two H in an oxygen vacancy", "method": "Plane-wave PAW DFT in VASP 6.6.1, with the potentials In_d, Ga_d_GW, Zn, O and H, at 450 eV, in a periodic amorphous cell of about 72 metal atoms, made self-consistent at the one k-point (¼, ¼, ¼). Each run begins with a rough one in PBEsol, which in a charged cell gives a BRMIX warning, as it starts from neutral atoms. Every run is a single point at a structure that r²SCAN relaxed in our DFT code, in a cell that a learned potential had quenched. A defect's structure is a minimum from a search about one site. It needn't be the lowest there, nor its charge the stable one. The cell has one defect for about 100 O, and a uniform background cancels any charge. Its O are matched to the perfect film's by the least movement, which also names any vacant site, and a distance from the defect is from the nearest of that site and its H. r²SCAN and LAK are meta-GGAs, and HSE06 is a screened hybrid. A quadrupole coupling, as NMR sees it, is C_Q = eQV_zz/h, where V_zz is the largest principal value in size of the electric field gradient at the nucleus, with the atoms at rest and no spin. η is that tensor's asymmetry, from 0 to 1, and near 1 the sign of C_Q means little. Q is 2.85783 for ²H, −25.58 for ¹⁷O, 772 for ¹¹⁵In, 107 for ⁷¹Ga and 122 for ⁶⁷Zn, in mb (Pyykkö, Mol. Phys. 116, 1328, 2018), the last good to 8%. The cores are frozen, so their polarisation is left out. The atoms described are any H, any hydroxyl's O, the nearest metal to any H on metal and, where electrons are trapped, the nearby metal or pair of metals whose spheres gain most s electrons in r²SCAN. Beside an H, those must also match the metals that hold the electrons in our DFT code. If that leaves no O or no metal, the most changed one is added, which is that within 4 Å whose 1s level the defect moves most, up or down. In, Ga and Zn count as bonded to O within 2.65, 2.35 and 2.5 Å, and to H within 2.45, 2.2 and 2.25, and H to O within 1.3.", "film's_making": "The film is modelled by 6 cubic, periodic and stoichiometric cells of 156 atoms, with no surface and no hydrogen of their own. A learned potential cooled each from a melt, at 10 K/ps from 1,900 to 700 K, at no pressure. 2 more of this film's cells were dropped for beginning to crystallise. r²SCAN relaxed the cells to zero pressure, though a cube keeps a shear stress of about 1 GPa, and aged them: it put a vacancy (neutral, and +2) or a proton at each O, or a hydride beside each metal atom, relaxed, undid that and relaxed again, and kept any form that was over 0.04 eV lower with no O–O or metal–metal bond. A wider search can still find lower ones. A sputtered or ALD film isn't made so, and its structure may differ.", "known_errors": "Against PySCF's r²SCAN with all electrons in 11 small molecules, the gradients at In, Ga and Zn were on average 10 to 12% too small with the usual potentials, and 2 to 4% with semicore ones, which free the next s and p shells. With either they were about 4% too small at O, and 3% too large at H. In four cells of amorphous InGaZnO₄, semicore potentials raised In's by 10%, Ga's by 9% and Zn's by 4%. No value here is corrected for that. In five defects' cells with the usual potentials, a cutoff of 600 eV or four k-points moved an element's in r²SCAN by under 1% on average. No larger cell was tried, and no second code has repeated a film.", "lab_check": "Against seven measured couplings of Zn, Ga and O in crystalline oxides and hydroxides, r²SCAN's median miss was 20%, which misses our bar of 15%, LAK's 20% and HSE06's 18%. r²SCAN's were 20 to 26% too small at three Ga, 43% at the one Zn, and up to 17% too large at three O. With semicore potentials, which we tried afterwards, its median miss was 18%. We found none at In or H, or in a film.", "series": "Quadrupole couplings: pairs of H in oxygen vacancies in amorphous In–Ga–Zn oxide (In:Ga:Zn = 1:1:4)", "cell": {"name": "cell 1, site 83", "atoms_with_no_defect": "In12 Ga12 Zn48 O84", "side_Å": 12.49, "film's_density_g/cm³": 5.7}, "charge": "+2", "hydrogen_is": "one H on metal and a hydroxyl", "metals_about_the_vacant_site_in_the_perfect_film": "Ga2Zn", "atoms_within_4_Å_of_the_defect_or_described_below,_by_their_numbers_in_this_cell,_xyz_in_Å": "the vacant site: -0.04 -0.06 -0.05; H 155: 0.00 0.00 0.00; H 156: 0.83 0.46 -3.56; O 114: 0.76 -0.31 -4.15; Ga 17: 1.25 0.67 -1.06; O 127: 0.30 1.71 -2.28; Zn 40: -0.96 -1.62 -0.60; Ga 21: -0.39 0.66 1.75; Zn 53: -1.34 1.39 -3.46; O 78: 2.34 -0.55 -1.78; Zn 27: -0.82 -1.54 -3.94; O 101: 2.52 1.80 -5.06; In 8: 2.59 -0.30 -5.35; Zn 26: 1.65 -2.00 -2.91; O 129: -2.60 -0.21 -0.89; O 131: 0.42 -2.62 0.90; O 83: 2.23 1.81 -0.04; O 93: 0.79 -0.24 2.78; O 110: -0.06 2.40 1.64; O 124: -2.15 0.20 1.99; O 144: -0.99 2.45 -5.03; O 88: -0.29 -2.31 -2.26; Ga 18: 1.59 -1.78 2.09; O 111: -2.26 -0.33 -3.82; O 153: 2.91 -0.94 1.10; In 6: 0.95 3.03 -5.54; In 0: 1.31 3.58 -2.32; Ga 23: -2.97 1.60 -0.72; O 125: 2.53 -2.39 -4.66; O 98: -2.47 -2.74 0.07; Zn 32: 3.21 0.89 1.47; O 140: 1.37 -0.75 5.52; Zn 65: -3.44 -1.27 0.98; Zn 71: 1.61 3.34 0.99; Zn 28: 4.13 2.36 -4.12; O 149: -0.50 -2.60 -5.52; Ga 20: -0.29 -1.33 5.59; O 122: 4.63 0.23 -4.67; O 137: 3.50 3.19 -2.40", "nuclei": [{"nucleus": "²H of atom 155", "is": "an H on metal", "neighbours_(and_how_many_O_each_metal_has)": "Ga at 1.77 Å (3 O), Ga at 1.91 Å (3 O), Zn at 1.98 Å (4 O); nearest O at 2.75 and 2.80 Å", "C_Q_MHz": {"r²SCAN": -0.04, "LAK": -0.041, "HSE06": -0.043}, "η": {"r²SCAN": 0.9, "LAK": 0.91, "HSE06": 0.88}}, {"nucleus": "²H of atom 156", "is": "a hydroxyl's H", "neighbours_(and_how_many_O_each_metal_has)": "nearest O at 0.974 and 1.87 Å; its O has Zn at 2.01 Å (4 O), In at 2.19 Å (6 O), Zn at 2.28 Å (5 O)", "C_Q_MHz": {"r²SCAN": 0.261, "LAK": 0.26, "HSE06": 0.262}, "η": {"r²SCAN": 0.04, "LAK": 0.04, "HSE06": 0.04}}, {"nucleus": "¹⁷O of atom 114", "is": "a hydroxyl's O", "neighbours_(and_how_many_O_each_metal_has)": "Zn at 2.01 Å (4 O), In at 2.19 Å (6 O), Zn at 2.28 Å (5 O); H at 0.974 Å", "from_the_defect_Å": 0.97, "in_the_perfect_film": "Zn at 1.97 Å (4 O), Zn at 1.98 Å (4 O), In at 2.08 Å (5 O), Zn at 2.20 Å (5 O)", "moved_from_there_Å": 0.27, "in_the_perfect_film_in_r²SCAN": {"C_Q_MHz": 3.32, "η": 0.8}, "C_Q_MHz": {"r²SCAN": -5.68, "LAK": -5.97, "HSE06": -5.74}, "η": {"r²SCAN": 0.72, "LAK": 0.62, "HSE06": 0.75}}, {"nucleus": "⁷¹Ga of atom 17", "is": "the nearest metal to an H on metal", "neighbours": "O at 1.79, 1.82 and 1.87 Å; H at 1.77 Å; nearest metal In at 3.18 Å", "from_the_defect_Å": 1.77, "in_the_perfect_film": "O at 1.82, 1.85, 1.85 and 1.86 Å; nearest metal Zn at 3.11 Å", "moved_from_there_Å": 0.08, "in_the_perfect_film_in_r²SCAN": {"C_Q_MHz": -12.0, "η": 0.33}, "C_Q_MHz": {"r²SCAN": 22.6, "LAK": 22.7, "HSE06": 24.2}, "η": {"r²SCAN": 0.68, "LAK": 0.68, "HSE06": 0.67}}], "other_atoms_within_4_Å": {"columns": "the atom (and its neighbours), its distance from the defect in Å, C_Q in MHz in the perfect film in r²SCAN, the same here in r²SCAN, LAK and HSE06, and η here in r²SCAN", "rows": ["O 127 (InGaZn) 1.87 5.38 5.24 4.89 5.48 0.08", "Zn 40 (4 O and 1 H, was 4 O) 1.89 27.0 -16.9 -17.2 -17.5 0.16", "Ga 21 (3 O and 1 H, was 4 O) 1.91 -8.0 39.3 39.7 41.5 0.22", "Zn 53 (4 O) 2.36 18.8 -15.1 -15.3 -15.4 0.73", "O 78 (InGaZn) 2.55 -3.45 -4.41 -4.18 -4.61 0.50", "Zn 27 (4 O) 2.62 15.0 19.3 19.8 19.7 0.24", "O 101 (In2Zn) 2.62 4.60 4.46 4.00 4.78 0.69", "In 8 (6 O, was 5 O) 2.63 163 -160 -160 -170 0.97", "Zn 26 (5 O) 2.67 6.0 8.9 9.0 8.9 0.69", "O 129 (Ga2Zn2) 2.70 3.55 4.08 3.90 4.24 0.31", "O 131 (GaZn3, was GaZn2) 2.76 4.71 -3.48 -3.29 -3.64 0.60", "O 83 (GaZn3) 2.87 -2.42 -3.23 -3.08 -3.37 0.12", "O 93 (Ga2Zn) 2.90 4.35 4.79 4.54 4.96 0.64", "O 110 (GaZn2) 2.91 3.85 -4.24 -3.99 -4.47 0.95", "O 124 (GaZn3) 2.94 -2.45 -3.13 -2.97 -3.30 0.23", "O 144 (In2Zn2) 3.07 2.61 2.91 2.66 3.12 0.89", "O 88 (Zn4) 3.17 -2.15 -2.65 -2.56 -2.72 0.45", "Ga 18 (4 O) 3.17 -9.2 -8.1 -8.1 -8.5 0.26", "O 111 (GaZn3) 3.20 -2.37 -2.05 -2.00 -2.16 0.14", "O 153 (InGaZn) 3.24 5.41 5.38 5.05 5.55 0.15", "In 6 (5 O) 3.24 88 -103 -104 -111 0.88", "In 0 (5 O) 3.40 156 109 109 113 0.92", "Ga 23 (4 O) 3.43 32.8 34.1 33.9 35.1 0.16", "O 125 (InZn3) 3.50 3.49 3.52 3.29 3.68 0.07", "O 98 (Zn4) 3.62 -2.54 2.77 2.69 2.80 0.87", "Zn 32 (4 O) 3.64 -17.9 -18.3 -18.6 -19.1 0.45", "O 140 (InGaZn) 3.66 -4.71 -4.41 -4.16 -4.60 0.84", "Zn 65 (5 O) 3.75 13.5 15.6 16.0 16.0 0.41", "Zn 71 (5 O) 3.84 -30.4 -28.8 -29.2 -29.9 0.94", "Zn 28 (5 O, was 4 O) 3.85 -20.8 -18.4 -18.8 -19.1 0.82", "O 149 (GaZn3) 3.87 2.05 1.68 1.67 1.71 0.76", "Ga 20 (4 O) 3.95 -25.6 -25.8 -25.8 -26.8 0.51", "O 122 (In2Zn2, was In2Zn) 3.97 2.97 -2.13 -1.87 -2.33 0.70", "O 137 (InZn3) 4.00 1.91 1.82 1.71 1.93 0.81"]}, "run_times": ["r²SCAN ground state, with core levels and field gradients, in VASP, 2 runs (156 to 157 atoms): 615 to 739 s each on 16 vCPUs (AMD EPYC).", "LAK ground state, with core levels and field gradients, in VASP (157 atoms): 816 s on 16 vCPUs (AMD EPYC).", "HSE06 ground state, with core levels and field gradients, in VASP (157 atoms): 3,814 s on 16 vCPUs (AMD EPYC)."]}